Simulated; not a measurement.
{"formula": "Sr3ZnRhO6", "space_group": "R-3c", "property": "orbital make-up of the electronic states", "method": {"name": "r²SCAN, with Löwdin's projections of the states", "program": "our DFT code", "known_error": "In our tests on 61 crystals, our DFT code and VASP agreed within 0.05 eV on a centre and 1 point on a share nine times in ten, but another choice of orbitals often changes a share by 10 to 60% of itself, and typically moves a centre by 0.1 eV, or by 0.3 for an early metal's d and 0.7 for a metal's p."}, "notes": ["Our DFT code projects the states on free atoms' orbitals, made orthogonal by Löwdin's method, and our own script averages over energy, so counts and shares are approximate.", "A shell's centre is the mean energy of the middle 80% of its filled states, over all its element's atoms, and its marks are the means around their 10% and 90% points. Its count includes its share of the bonds, so a formally empty shell has one too.", "What a shell has below the lowest energy that is counted, as in the 2s bands of N, O and F, is left out, so its count can be short.", "In our tests against measurement (in arXiv:1505.05245 and arXiv:2007.11150), r²SCAN put the d states of Zn and Cd 1.6 to 3.2 eV too high.", "Energies are from the Fermi level, and states are counted down to −12 eV, or −17 for Zn 3d. A shell may have gaps between its marks, so its centre is a mean and needn't be a level. Weight in a distant band can pull a mark far out, and the centre too.", "Densities of states are of both spins, and are converged to about 5%, except beside narrow peaks and in dips. Those at the Fermi level are averaged over about 0.1 eV, so beside a steep edge they take in its tail.", "The rest of the states lies in shells that aren't named, such as most elements' outer s, or in no orbital, as between the atoms. Most metals' empty p shells aren't projected on, so their neighbours' counts and shares take in part of that weight.", "The empty d shell of Sr is projected on for the shares, and not for the counts.", "The d shell of Sr is wide enough to take in part of the neighbours' states, so its weight at the Fermi level can be too high.", "The remaining notes are on the crystal's structure and ground state.", "Without a U, r²SCAN can turn an insulating oxide or halide with moments into a metal.", "r²SCAN can give a metal moments that are too large, or that the real one lacks, and can choose the wrong order."], "caution": "The crystal's structure or ground state is in some doubt; see the notes after the results.", "values": {"filled_shells": {"Zn 3d": {"electrons_per_atom": 9.9, "centre_eV": -5.7, "lower_mark_eV": -6.1, "upper_mark_eV": -3.9}, "Rh 4d": {"electrons_per_atom": 7.0, "centre_eV": -3.32, "lower_mark_eV": -5.7, "upper_mark_eV": -0.3}, "O 2p": {"electrons_per_atom": 5.2, "centre_eV": -2.95, "lower_mark_eV": -5.4, "upper_mark_eV": -1.2}}, "states_at_the_fermi_level_per_eV_per_atom": 0.42, "mean_states_per_eV_per_atom_in_ranges_from_the_fermi_level": {"−1.5 to 0 eV": 0.45, "−0.3 to 0 eV": 0.37, "0 to 0.3 eV": 0.3, "0 to 1.5 eV": 0.06}, "shares_at_the_fermi_level_percent": {"Rh 4d": 53, "O 2p": 41, "Sr 4d": 3, "Zn 3d": 1, "the rest": 3}, "states_at_the_fermi_level_per_eV_per_atom_of_its_element": {"Sr 4d": 0.044, "Zn 3d": 0.032, "Rh 4d": 2.44, "O 2p": 0.31}}, "structure": {"cell": {"a": 9.604, "c": 11.096}, "sites": [["Sr", "18e", 0.3652, 0, 0.25], ["Zn", "6a", 0, 0, 0.25], ["Rh", "6b", 0, 0, 0], ["O", "36f", 0.0202, 0.1724, 0.3873]], "relaxed_in": "r²SCAN", "starting_structure": "a measured one from the Crystallography Open Database"}, "ground_state": {"method": "r²SCAN", "program": "our DFT code", "energy_above_hull_meV_per_atom": 0, "magnetic_order": "ferromagnetic"}, "notes_on_the_results": {"notes": ["Within 1.5 eV of the Fermi level the density of states, per eV and atom and averaged over about 0.1 eV, is highest (1.11) at the lower end of that range. Within 1.5 eV of the Fermi level it is lowest (0.000) at the upper end of that range.", "The remaining notes are on the crystal's structure and ground state.", "The Rh ions lie on a symmetry axis and, by a rough count from the net moment, may have their d level partly filled. Uniform strains that split it led to no clearly lower state, but no run started from a Jahn–Teller distortion that alternates from ion to ion. So r²SCAN could have missed a gap that needs such a distortion, or an order of the orbitals or charges.", "The ground state's Fermi level lies about 0.3 eV below a gap of about 2.6 eV, with 2 holes between them for every 22 atoms.", "The ground state leaves out spin–orbit coupling, which is strong on Rh, and can change or remove the moments, and with them the order and any gap."]}, "run_times": {"this_property": ["Our DFT code, r²SCAN single point with density of states, 2 runs (22 atoms, 6×6×6 k-mesh, 10×10×10 k-mesh for the density of states, spin-polarised): 50 to 74 s each on 16 vCPUs (AMD EPYC).", "Of these, the runs added for the analysis of the shells (methods run: r²SCAN) used 13 vCPU-minutes.", "Of these, the runs added for the analysis of the Fermi level (methods run: r²SCAN) used 20 vCPU-minutes.", "A calculation may also rest on runs that weren't added for it."]}}